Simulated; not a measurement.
{"formula": "Mn2TaGa", "space_group": "Fm-3m", "property": "magnetocrystalline anisotropy and orbital moments", "method": {"name": "r²SCAN with spin–orbit coupling, by second variation with a local stand-in for r²SCAN's exchange–correlation kernel in the spins' response", "program": "dft", "known_error": "We haven't tested its orbital moments against measurements."}, "notes": ["Orbital moments are means over a site's atoms, within atomic spheres, in second variation, and positive where parallel to the atom's spin.", "The finest k-mesh has 729 points, with 45 empty bands and a smearing of 0.1 eV.", "The remaining notes are on the crystal's structure and ground state.", "The magnetic orders were compared without spin–orbit coupling, which is strong on Ta, and can change which is lowest.", "r²SCAN can give a metal moments that are too large, or that the real one lacks, and can choose the wrong order.", "r²SCAN's large moments on Mn made several metals' volumes over 5% too large in our tests."], "values": {"anisotropy_constant_MJ_per_m3": null, "spin_magnetisation_T": 1.02, "orbital_moments_μB": {"spins along a": {"Mn": -0.017, "Ta": -0.054}}}, "structure": {"cell": {"a": 6.152}, "sites": [["Mn", "8c", 0.25, 0.25, 0.25], ["Ta", "4a", 0, 0, 0], ["Ga", "4b", 0.5, 0.5, 0.5]], "relaxed_in": "r²SCAN", "starting_structure": "a calculated one from the Alexandria database"}, "ground_state": {"method": "r²SCAN", "program": "dft", "energy_above_hull_meV_per_atom": 68, "magnetic_order": "ferrimagnetic"}, "notes_on_the_results": {"notes": ["Spin–orbit coupling is added to the collinear state by second variation. In r²SCAN the spin moments within atomic spheres are Mn 3.14, Ta −0.82, Ga −0.06 μB.", "The crystal and its order are cubic, so to second order in the coupling no direction is favoured. The fourth-order constant that is left isn't calculated. In a metal it is usually some hundredths of a MJ/m³, but can be much more where an atom has a large orbital moment."]}, "run_times": {"this_property": ["r²SCAN single point with force-theorem magnetic anisotropy (4 atoms, 9×9×9 k-mesh, spin-polarised): 22 s on 4 vCPUs (Intel Xeon)."]}}